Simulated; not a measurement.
{"formula": "C12H12FeN10O2", "space_group": "P2_1/c", "property": "Bader charges", "method": {"name": "r²SCAN+rVV10, with Bader's analysis of the density", "program": "our DFT code", "known_error": "In our tests on over 100 crystals, our DFT code's and VASP's mean charges of an element differed by 0.01 e in the median, and by about 0.3 e at most, in perchlorates, where our DFT code's match a calculation with all the electrons."}, "notes": ["Sites are numbered by element in the order of the structure's list, and are given only where an element's atoms differ by 0.05 e or more.", "A Bader charge is not an oxidation state: in a salt it's usually smaller, and in an alloy it also counts how the atoms share the space.", "Our own script averages the atoms' charges, and gives any maximum of the density on a bond between two like atoms of a non-metal or metalloid to those atoms."], "caution": "The crystal's structure or ground state is in some doubt; see the notes after the results.", "values": {"mean_charges_e": {"Fe": 1.33, "C": 0.34, "O": -1.23, "N": -0.62, "H": 0.28}, "charges_of_unlike_sites_e": {"C1": 1.03, "C2": 0.51, "C3": 0.51, "C4": 0.0, "C5": -0.02, "C6": -0.02, "N1": -0.77, "N2": -0.76, "N3": -0.18, "N4": -0.13, "N5": -1.27, "H1": 0.63, "H2": 0.63, "H3": 0.13, "H4": 0.07, "H5": 0.1, "H6": 0.09}, "mean_basin_volumes_Å3": {"Fe": 8.3, "C": 9.7, "O": 16.1, "N": 12.0, "H": 4.7}}, "structure": {"cell": {"a": 7.883, "b": 12.343, "c": 6.983, "beta": 98.57}, "sites": [["Fe", "2a", 0, 0, 0], ["C", "4e", 0.0855, 0.2156, 0.959], ["C", "4e", 0.2264, 0.1596, 0.8934], ["C", "4e", 0.3148, -0.0101, 0.8108], ["C", "4e", 0.3681, 0.2089, 0.8346], ["C", "4e", 0.4571, 0.034, 0.7445], ["C", "4e", 0.4866, 0.1448, 0.759], ["O", "4e", 0.143, 0.0092, 0.2613], ["N", "4e", 0.0497, 0.1797, 0.4706], ["N", "4e", 0.0416, 0.6549, 0.4891], ["N", "4e", 0.1032, 0.677, 0.9679], ["N", "4e", 0.1587, 0.7245, 0.4434], ["N", "4e", 0.2007, 0.0506, 0.8869], ["H", "4e", 0.1088, 0.0692, 0.3429], ["H", "4e", 0.1387, 0.5578, 0.8389], ["H", "4e", 0.2913, 0.5965, 0.3068], ["H", "4e", 0.3815, 0.2039, 0.3461], ["H", "4e", 0.4011, 0.6808, 0.788], ["H", "4e", 0.4524, 0.4815, 0.8122]], "relaxed_in": "r²SCAN+rVV10", "starting_structure": "a measured one from the Crystallography Open Database"}, "ground_state": {"method": "r²SCAN+rVV10", "program": "our DFT code", "energy_above_hull_meV_per_atom": 229, "magnetic_order": "none"}, "notes_on_the_results": {"notes": ["The remaining notes are on the crystal's structure and ground state.", "Its volume ends 12% smaller than in the measured structure from which it began. The calculation leaves out thermal and zero-point expansion.", "An atom of Fe has a shortest bond of 1.94 Å, against 2.14 in the starting structure. So it may have ended in a lower spin state than the real crystal's, and then the structure, moments and gap aren't the real one's.", "In our tests on crystals of molecules, so narrow a gap in r²SCAN+rVV10 was typically 40 to 50% narrower than HSE06's."]}, "run_times": {"this_property": ["Our DFT code, r²SCAN+rVV10 single point with Bader charges (74 atoms, 60 k-points): 52 s on 16 vCPUs (Intel Xeon)."]}}